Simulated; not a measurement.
{"formula": "Sr2RhPdBi2", "space_group": "Ibam", "property": "Bader charges", "method": {"name": "r²SCAN+rVV10, with Bader's analysis of the density", "program": "our DFT code", "known_error": "In our tests on over 100 crystals, our DFT code's and VASP's mean charges of an element differed by 0.01 e in the median, and by about 0.3 e at most, in perchlorates, where our DFT code's match a calculation with all the electrons."}, "notes": ["A Bader charge is not an oxidation state: in a salt it's usually smaller, and in an alloy it also counts how the atoms share the space.", "Our own script averages the atoms' charges, and gives any maximum of the density on a bond between two like atoms of a non-metal or metalloid to those atoms.", "Electrons between the atoms, as in an electride, count as an atom's unless the density has a maximum there.", "The values leave out spin–orbit coupling.", "The remaining notes are on the crystal's structure and ground state.", "The magnetic orders were compared without spin–orbit coupling, which is strong on Rh, and can change which is lowest."], "caution": "The crystal's structure or ground state is in some doubt; see the notes after the results.", "values": {"mean_charges_e": {"Sr": 1.33, "Rh": -0.67, "Pd": -0.63, "Bi": -0.68}, "mean_basin_volumes_Å3": {"Sr": 21.1, "Rh": 22.0, "Pd": 21.9, "Bi": 38.7}}, "structure": {"cell": {"a": 6.773, "b": 14.535, "c": 6.651}, "sites": [["Sr", "8j", 0.2465, 0.3492, 0], ["Rh", "4a", 0, 0, 0.25], ["Pd", "4b", 0.5, 0, 0.25], ["Bi", "8j", 0.2426, 0.1036, 0]], "relaxed_in": "r²SCAN+rVV10", "starting_structure": "a calculated one from the Alexandria database"}, "ground_state": {"method": "r²SCAN+rVV10", "program": "our DFT code", "energy_above_hull_meV_per_atom": 111, "magnetic_order": "antiferromagnetic"}, "notes_on_the_results": {"notes": ["The remaining notes are on the crystal's structure and ground state.", "DFT often gives a metal weak moments that the real one lacks, so this one's may not be real."]}, "run_times": {"this_property": ["Our DFT code, r²SCAN+rVV10 single point with Bader charges (24 atoms, 144 k-points, spin-polarised): 2.1 min on 16 vCPUs (AMD EPYC)."]}}